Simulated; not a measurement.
{"series": "Crystals in Immm with 2 Al, 1+2 Ba and 2 X in the primitive cell: Hall coefficients", "what_changes": "the element X, and at times its site or the structure's type", "about": "These values are gathered from the members' own records, and the series may have further members that aren't given here. A pair of members is compared in the methods that have both. The methods disagree on it if two put it in opposite orders, each by more than any stated margin, and it's otherwise too close to tell if one is within that margin. Signs are counted likewise. A percentage is null where the mean size is within the margin. Agreement between methods doesn't show that they're right.", "quantities": [{"quantity": "the mean weak-field Hall coefficient at 295 K, for equal mean free paths, in 1e-10 m³/C", "methods_and_checks": ["Plane-wave PAW DFT, on perfect crystals at zero pressure, some of which may really be disordered, or stable only at another pressure or temperature. The main method is r²SCAN. Every method takes the main one's 0 K lattice. The transport is semiclassical, and the scattering isn't calculated: all states are assumed to have equal paths. The mean is a third of the Hall tensor's trace, and is negative for electrons. Our Hall coefficients missed their lab check, which was fixed beforehand for equal paths. In 15 nonmagnetic compounds at room temperature, two of them silicides and none an aluminide, the main method's differed from the measured ones by a median 59%, with one sign wrong, and 5 of 14 elements' signs were wrong too. For equal times the compounds' differed by 57%, with no sign wrong. With the phonons' own scattering they differed by 39%, with no sign wrong, in the 14 that gave a value. Most of the measurements are of films or were read off figures, and three doubtful ones were left out. Other studies of three of our worst misses, which we looked for only afterwards, differ from those used by up to tenfold and lie nearer to ours, so these figures may overstate our errors up to twofold."], "members": [{"member": "Ba3Al2Ge2 (Immm)", "note": "For a field along at least one axis, the Hall coefficient's sign depends on the scattering. In r²SCAN its ρλ differs 19-fold between directions, so a polycrystal's Hall coefficient can lie far from this mean.", "r²SCAN": 3.67, "PBEsol": 10.5, "LAK": -0.55, "HSE06": -0.377, "r²SCAN with spin–orbit coupling": 3.41}, {"member": "Ba3Al2Sn2 (Immm)", "note": "The mean Hall coefficient's sign depends on the scattering: r²SCAN's for equal paths is the opposite of that for equal times, and so may be wrong. In r²SCAN its ρλ differs 13-fold between directions, so a polycrystal's Hall coefficient can lie far from this mean.", "r²SCAN": -8.79, "PBEsol": -1.55, "LAK": -8.78, "HSE06": -10.3, "r²SCAN with spin–orbit coupling": -8.91}], "agreement": {"margin": 0.05, "all methods": {"on_each_member's_sign": {"agree": 1, "disagree": 1}, "on_each_pair's_order": {"agree": 1, "disagree": 0}}, "PBEsol against r²SCAN": {"on_each_member's_sign": {"agree": 2, "disagree": 0}, "on_each_pair's_order": {"agree": 1, "disagree": 0}, "mean_difference": 7.04, "mean_absolute_difference_as_percent_of_the_mean_size": 112.9, "mean_absolute_difference_in_changes_between_members_as_percent_of_their_mean_size": 3.3}, "LAK against r²SCAN": {"on_each_member's_sign": {"agree": 1, "disagree": 1}, "on_each_pair's_order": {"agree": 1, "disagree": 0}, "mean_difference": -2.1, "mean_absolute_difference_as_percent_of_the_mean_size": 33.9, "mean_absolute_difference_in_changes_between_members_as_percent_of_their_mean_size": 33.9}, "HSE06 against r²SCAN": {"on_each_member's_sign": {"agree": 1, "disagree": 1}, "on_each_pair's_order": {"agree": 1, "disagree": 0}, "mean_difference": -2.78, "mean_absolute_difference_as_percent_of_the_mean_size": 44.6, "mean_absolute_difference_in_changes_between_members_as_percent_of_their_mean_size": 20.4}, "r²SCAN with spin–orbit coupling against r²SCAN": {"on_each_member's_sign": {"agree": 2, "disagree": 0}, "on_each_pair's_order": {"agree": 1, "disagree": 0}, "mean_difference": -0.19, "mean_absolute_difference_as_percent_of_the_mean_size": 3.0, "mean_absolute_difference_in_changes_between_members_as_percent_of_their_mean_size": 1.1}}}, {"quantity": "the mean weak-field Hall coefficient at 295 K, for equal relaxation times, in 1e-10 m³/C", "methods_and_checks": ["Plane-wave PAW DFT, on perfect crystals at zero pressure, some of which may really be disordered, or stable only at another pressure or temperature. The main method is r²SCAN. Every method takes the main one's 0 K lattice. The transport is semiclassical, and the scattering isn't calculated: all states are assumed to have equal times. The mean is a third of the Hall tensor's trace, and is negative for electrons. Our Hall coefficients missed their lab check, which was fixed beforehand for equal paths. In 15 nonmagnetic compounds at room temperature, two of them silicides and none an aluminide, the main method's differed from the measured ones by a median 59%, with one sign wrong, and 5 of 14 elements' signs were wrong too. For equal times the compounds' differed by 57%, with no sign wrong. With the phonons' own scattering they differed by 39%, with no sign wrong, in the 14 that gave a value. Most of the measurements are of films or were read off figures, and three doubtful ones were left out. Other studies of three of our worst misses, which we looked for only afterwards, differ from those used by up to tenfold and lie nearer to ours, so these figures may overstate our errors up to twofold."], "members": [{"member": "Ba3Al2Ge2 (Immm)", "note": "For a field along at least one axis, the Hall coefficient's sign depends on the scattering. In r²SCAN its ρλ differs 19-fold between directions, so a polycrystal's Hall coefficient can lie far from this mean.", "r²SCAN": 14.2, "PBEsol": 14.7, "LAK": 13.7, "HSE06": 12.8, "r²SCAN with spin–orbit coupling": 14.0}, {"member": "Ba3Al2Sn2 (Immm)", "note": "The mean Hall coefficient's sign depends on the scattering: r²SCAN's for equal paths is the opposite of that for equal times, and so may be wrong. In r²SCAN its ρλ differs 13-fold between directions, so a polycrystal's Hall coefficient can lie far from this mean.", "r²SCAN": 6.73, "PBEsol": 5.65, "LAK": 8.67, "HSE06": 6.41, "r²SCAN with spin–orbit coupling": 6.67}], "agreement": {"margin": 0.05, "all methods": {"on_each_member's_sign": {"agree": 2, "disagree": 0}, "on_each_pair's_order": {"agree": 1, "disagree": 0}}, "PBEsol against r²SCAN": {"on_each_member's_sign": {"agree": 2, "disagree": 0}, "on_each_pair's_order": {"agree": 1, "disagree": 0}, "mean_difference": -0.29, "mean_absolute_difference_as_percent_of_the_mean_size": 7.5, "mean_absolute_difference_in_changes_between_members_as_percent_of_their_mean_size": 21.2}, "LAK against r²SCAN": {"on_each_member's_sign": {"agree": 2, "disagree": 0}, "on_each_pair's_order": {"agree": 1, "disagree": 0}, "mean_difference": 0.72, "mean_absolute_difference_as_percent_of_the_mean_size": 11.7, "mean_absolute_difference_in_changes_between_members_as_percent_of_their_mean_size": 32.7}, "HSE06 against r²SCAN": {"on_each_member's_sign": {"agree": 2, "disagree": 0}, "on_each_pair's_order": {"agree": 1, "disagree": 0}, "mean_difference": -0.86, "mean_absolute_difference_as_percent_of_the_mean_size": 8.2, "mean_absolute_difference_in_changes_between_members_as_percent_of_their_mean_size": 14.5}, "r²SCAN with spin–orbit coupling against r²SCAN": {"on_each_member's_sign": {"agree": 2, "disagree": 0}, "on_each_pair's_order": {"agree": 1, "disagree": 0}, "mean_difference": -0.13, "mean_absolute_difference_as_percent_of_the_mean_size": 1.2, "mean_absolute_difference_in_changes_between_members_as_percent_of_their_mean_size": 1.9}}}, {"quantity": "the transverse magnetoresistance at 295 K, in 10 T and for a path of 10 nm, in %", "methods_and_checks": ["Plane-wave PAW DFT, on perfect crystals at zero pressure, some of which may really be disordered, or stable only at another pressure or temperature. The main method is r²SCAN. Every method takes the main one's 0 K lattice. The transport is semiclassical, and the scattering isn't calculated: all states are assumed to have equal paths. It's a mean over three axes at right angles, and has no lab check."], "members": [{"member": "Ba3Al2Ge2 (Immm)", "r²SCAN": 1.0, "PBEsol": 1.4, "LAK": 0.94, "HSE06": 0.98, "r²SCAN with spin–orbit coupling": 1.0}, {"member": "Ba3Al2Sn2 (Immm)", "r²SCAN": 0.94, "PBEsol": 1.1, "LAK": 0.91, "HSE06": 0.92, "r²SCAN with spin–orbit coupling": 0.93}], "agreement": {"margin": 0.01, "all methods": {"on_each_member's_sign": {"agree": 2, "disagree": 0}, "on_each_pair's_order": {"agree": 1, "disagree": 0}}, "PBEsol against r²SCAN": {"on_each_member's_sign": {"agree": 2, "disagree": 0}, "on_each_pair's_order": {"agree": 1, "disagree": 0}, "mean_difference": 0.28, "mean_absolute_difference_as_percent_of_the_mean_size": 28.9, "mean_absolute_difference_in_changes_between_members_as_percent_of_their_mean_size": 400.0}, "LAK against r²SCAN": {"on_each_member's_sign": {"agree": 2, "disagree": 0}, "on_each_pair's_order": {"agree": 1, "disagree": 0}, "mean_difference": -0.045, "mean_absolute_difference_as_percent_of_the_mean_size": 4.6, "mean_absolute_difference_in_changes_between_members_as_percent_of_their_mean_size": 50.0}, "HSE06 against r²SCAN": {"on_each_member's_sign": {"agree": 2, "disagree": 0}, "on_each_pair's_order": {"agree": 1, "disagree": 0}, "mean_difference": -0.02, "mean_absolute_difference_as_percent_of_the_mean_size": 2.1, "mean_absolute_difference_in_changes_between_members_as_percent_of_their_mean_size": 0.0}, "r²SCAN with spin–orbit coupling against r²SCAN": {"on_each_member's_sign": {"agree": 2, "disagree": 0}, "on_each_pair's_order": {"agree": 1, "disagree": 0}, "mean_difference": -0.005, "mean_absolute_difference_as_percent_of_the_mean_size": 0.5, "mean_absolute_difference_in_changes_between_members_as_percent_of_their_mean_size": 16.7}}}]}